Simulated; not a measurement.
{"material": "Two layers of WSe₂, parallel, under a vertical pressure of 1 GPa", "series": ["Two layers of WSe₂, parallel: the vertical pressure changes"], "method": "Plane-wave PAW DFT in VASP, with static nuclei and a dipole correction, for a free-standing stack. It's relaxed in r²SCAN+rVV10 at 380 eV and 12×12 k-points, and again in each of rev-vdW-DF2, optB86b-vdW and LDA, on that method's own lattice. The lattice is the lone layer's. HSE06-D3(BJ) gives single points on the r²SCAN+rVV10 structures, at 350 eV and 9×9 k-points. Levels are generalised Kohn–Sham ones, on the mesh and the lines of symmetry, or for HSE06 on its mesh and at the main method's edges and valleys. Spin–orbit coupling is left out unless it's named, and starts with spin were tried in r²SCAN+rVV10. Each layer's type of structure is assumed, and it may never have been made in that form. The whole upper layer is shifted along the cell's long diagonal, and at each shift only its mean place in the plane is held. Each stacking keeps its symmetry, which in the hollows is threefold. Barriers and stresses are read from a Fourier series through those energies and slopes. The pressure is a constant force on the outermost atoms, whose work the energies include. Real bilayers switch by moving their walls, so the barrier gives no coercive field. The FFT grids are set by hand, so that compared runs share them, and VASP warns wherever one is under its accurate size.", "definitions": "In the eclipsed stacking the facing anions lie over each other, and the hollow ones are a third and two thirds of the cell's long diagonal from it. A stacking's letters are its planes' sites from the bottom, with capitals for the anions and a space between layers. Two layers are parallel if the sites run the same way from the first plane of each to its second. The binding energy is against the layers alone on the same lattice, per area of one interface, and a spacing is between the facing planes of atoms. The potential's step is the electrostatic potential in the vacuum above less that below, and so is positive where the dipole points up. An electron's vacuum level is that much higher below than above. The polarisation is the dipole per area, which is ε₀ times the step. The moved electrons are those that cross the middle of a gap as the layers are put together.", "known_errors": ["Against measurements, r²SCAN+rVV10's mean absolute error, as a share of their mean, is 16% for the steps of BN's and four dichalcogenides' parallel stacks of 2 to 6 layers (chiefly Wang et al., arXiv:2108.07659, and Cao et al., arXiv:2407.20303; 14 values, mostly too low; 18% in changes between like cases, with 13 of 16 the right way; mark met); 2.8% for a BN bilayer's steps up to 1.7 GPa (arXiv:2609.30491; 5 values, mostly too high; 13% in changes between like cases, with 10 of 10 the right way; mark met); 6% for the splittings at K between the layers of WSe₂ (2 values; 36% in changes between like cases, with 1 of 1 the right way; mark met); 7% for bilayers' shear modes (10 values, mostly too low; 29% in changes between like cases, with 4 of 4 the right way; mark met); 6% for their breathing modes (7 values, mostly too low; 48% in changes between like cases, with 5 of 5 the right way; mark met); 51% for a shear wall's width in WS₂ (Weston et al., arXiv:1911.12664, who don't define it; 1 value, too high; mark missed); 0.3% for hexagonal layers' lattice constants, against their bulk crystals' (11 values, mostly too high; 2.2% in changes between like cases, with 53 of 53 the right way; mark met); 1.6% for the distances between layers' middles, against their bulk crystals' (13 values, mostly too high; 3.4% in changes between like cases, with 67 of 67 the right way; mark met). The marks are our own, and were set beforehand.", "Barriers and binding energies weren't checked against measurements. In an early sample of these bilayers, the bridge's energy differs from the RPA's by 6% (40 cases, and 30% at worst) in r²SCAN+rVV10, and by 77% (40 cases, mostly above, and 124% at worst) in HSE06-D3(BJ). Neither the RPA nor HSE06-D3(BJ) has its own spacings, on which that energy depends steeply.", "The LDA has no long-range dispersion. Its binding energies in an early sample of bilayers differ from r²SCAN+rVV10's by 34% (144 cases, mostly below, and 50% at worst).", "In an early sample, Quantum ESPRESSO differs from VASP by 7% (47 cases, mostly below, and at worst −9.9 against +1.9 mV) in the step, and 11% (56 cases, mostly below, and 18% at worst) in the bridge's energy. Each such percentage is the sum of the differences' sizes over the sum of the values'. A later case can differ by more than the sample's worst.", "A Janus layer's own step differs between the codes through Quantum ESPRESSO's potentials, which were made for PBE. In one MoSSe layer its step is 11% under VASP's with PseudoDojo's and 5% over with SG15's, while harder potentials move VASP's by under 2%.", "Band edges and gaps weren't checked against measurements. These methods' gaps, HSE06's included, are usually under a free layer's quasiparticle gap."], "layers_from_the_bottom": [{"layer": "WSe₂", "structure": "trigonal prismatic (H)", "r²SCAN+rVV10": {"own_lattice_constant_A": 3.303, "strain_percent": 0.0, "size_of_its_own_step_V": 0.0}}], "symmetry": "The two hollow stackings are each other's mirror images, with the same energy and opposite dipoles. So only the first is listed, and the bridge and the eclipsed stacking have no vertical dipole.", "lattice_constant_A": {"r²SCAN+rVV10": 3.303, "rev-vdW-DF2": 3.299, "optB86b-vdW": 3.297, "LDA": 3.252}, "stackings": {"first hollow": {"sites": "AbA BcB", "spacing_A": {"r²SCAN+rVV10": 3.153, "rev-vdW-DF2": 3.065, "optB86b-vdW": 3.075, "LDA": 2.964}, "potential's_step_mV": {"r²SCAN+rVV10": -61.7, "rev-vdW-DF2": -67.2, "optB86b-vdW": -64.6, "LDA": -82.4, "HSE06-D3(BJ)": -58.7}, "upward_force_left_on_the_upper_layer_eV_per_A_per_cell": {"HSE06-D3(BJ)": -0.186}, "electrons_moved_up_1e12_per_cm2": {"r²SCAN+rVV10": [1.92]}, "rise_of_the_mean_potential_at_the_atoms_between_the_layers_mV": {"r²SCAN+rVV10": -59.8, "rev-vdW-DF2": -64.7, "rev-vdW-DF2 with spin–orbit coupling": -63.8, "optB86b-vdW": -62.3, "LDA": -79.0, "HSE06": -57.3}, "shear_mode_of_rigid_layers_per_cm": {"r²SCAN+rVV10": 16.4, "rev-vdW-DF2": 17.5, "optB86b-vdW": 17.3, "LDA": 19.4}, "breathing_mode_of_rigid_layers_per_cm": {"r²SCAN+rVV10": 29.5, "rev-vdW-DF2": 30.4, "optB86b-vdW": 30.0, "LDA": 31.1}, "gap_eV": {"r²SCAN+rVV10": 1.453, "rev-vdW-DF2": 1.269, "rev-vdW-DF2 with spin–orbit coupling": 1.065, "optB86b-vdW": 1.292, "LDA": 1.201, "HSE06": 1.827}, "valence_and_conduction_edges_against_the_vacuum_above_eV": {"r²SCAN+rVV10": [-5.181, -3.728], "rev-vdW-DF2": [-5.187, -3.918], "rev-vdW-DF2 with spin–orbit coupling": [-5.089, -4.024], "optB86b-vdW": [-5.149, -3.857], "LDA": [-5.166, -3.965], "HSE06": [-5.36, -3.533]}, "their_places": {"r²SCAN+rVV10": ["Γ, with 46% and 54% on the layers from the bottom", "K, with 100% and 0% on the layers from the bottom"], "rev-vdW-DF2 with spin–orbit coupling": ["K, with 1% and 99% on the layers from the bottom", "0.56 of the way from Γ to K, with 62% and 38% on the layers from the bottom"], "HSE06": ["Γ, with 47% and 53% on the layers from the bottom", "K, with 100% and 0% on the layers from the bottom"]}, "splitting_of_the_top_two_filled_levels_at_K_meV": {"r²SCAN+rVV10": 71.0, "rev-vdW-DF2": 79.0, "rev-vdW-DF2 with spin–orbit coupling": 79.0, "optB86b-vdW": 76.0, "LDA": 99.0, "HSE06": 68.0}}, "bridge": {"sites": "midway between the hollows", "energy_over_the_first_hollow_meV_per_cell": {"r²SCAN+rVV10": 20.39, "LDA": 26.36, "HSE06-D3(BJ)": 36.41}, "spacing_A": {"r²SCAN+rVV10": 3.255, "LDA": 3.094}, "upward_force_left_on_the_upper_layer_eV_per_A_per_cell": {"HSE06-D3(BJ)": -0.174}}, "eclipsed": {"sites": "AbA AbA", "energy_over_the_first_hollow_meV_per_cell": {"r²SCAN+rVV10": 102.98, "optB86b-vdW": 105.88, "LDA": 108.71, "HSE06-D3(BJ)": 176.18}, "spacing_A": {"r²SCAN+rVV10": 3.72, "rev-vdW-DF2": 3.652, "optB86b-vdW": 3.656, "LDA": 3.636}, "upward_force_left_on_the_upper_layer_eV_per_A_per_cell": {"HSE06-D3(BJ)": -0.144}}}, "sliding_between_the_hollows": {"change_in_the_step_from_the_first_to_the_second_mV": {"r²SCAN+rVV10": 123.4, "rev-vdW-DF2": 134.4, "optB86b-vdW": 129.2, "LDA": 164.9, "HSE06-D3(BJ)": 117.4}, "half_the_change_in_polarisation_pC_per_m": {"r²SCAN+rVV10": 0.546, "rev-vdW-DF2": 0.595, "optB86b-vdW": 0.572, "LDA": 0.73, "HSE06-D3(BJ)": 0.52}, "methods_agree_on_that_change's_sign": "yes", "barrier_from_the_lower_hollow_meV_per_cell": {"r²SCAN+rVV10": 20.39, "LDA": 26.36}, "barrier_from_the_lower_hollow_meV_per_A2": {"r²SCAN+rVV10": 2.158, "LDA": 2.877}, "largest_shear_stress_out_of_the_lower_hollow_MPa": {"r²SCAN+rVV10": 568.0, "optB86b-vdW": 631.0, "LDA": 780.0}}, "lone_wall_between_opposite_domains": {"model": "These are worked out from each method's sliding curve and the layer's stiffness, by the continuum Frenkel–Kontorova model of two flat sheets that share the strain, and not from a cell with a wall in it. A shear wall runs along the slip, and a tensile one across it. The width is the slip over its steepest gradient.", "layer's_C11_and_C12_N_per_m": {"r²SCAN+rVV10": [132.2, 25.9], "rev-vdW-DF2": [124.9, 22.6], "optB86b-vdW": [125.7, 22.8], "LDA": [133.7, 23.4]}, "shear_wall's_energy_eV_per_nm": {"r²SCAN+rVV10": 1.074, "rev-vdW-DF2": 1.124, "optB86b-vdW": 1.112, "LDA": 1.255}, "shear_wall's_width_nm": {"r²SCAN+rVV10": 3.74, "rev-vdW-DF2": 3.44, "optB86b-vdW": 3.49, "LDA": 3.25}, "tensile_wall's_energy_eV_per_nm": {"r²SCAN+rVV10": 1.693, "rev-vdW-DF2": 1.757, "optB86b-vdW": 1.737, "LDA": 1.954}, "tensile_wall's_width_nm": {"r²SCAN+rVV10": 5.9, "rev-vdW-DF2": 5.37, "optB86b-vdW": 5.46, "LDA": 5.06}}, "r²SCAN+rVV10_along_the_long_diagonal": {"shift_from_the_eclipsed_stacking_A": [0.0, 0.954, 1.907, 2.384, 2.861], "energy_meV_per_cell": [102.98, 62.91, 0.0, 11.5, 20.39], "spacing_A": [3.72, 3.478, 3.153, 3.212, 3.255], "potential's_step_mV": [0.0, -11.1, -61.7, -39.9, 0.0]}, "r²SCAN+rVV10_structure_in_the_first_hollow": {"cell_A": [[2.8606, -1.6516, 0.0], [2.8606, 1.6516, 0.0], [0.0, 0.0, 24.0]], "fractional_positions": {"Se": "0.0000 0.0000 0.2956; 0.0000 0.0000 0.4343; 0.3333 0.3333 0.5657; 0.3333 0.3333 0.7044", "W": "0.3333 0.3333 0.3649; 0.6667 0.6667 0.6350"}}, "run_times": ["r²SCAN+rVV10 relaxation in VASP, 5 runs (3 to 6 atoms): 39 to 208 s each on 8 vCPUs (AMD EPYC, Intel Xeon).", "r²SCAN+rVV10 relaxation in VASP, 6 runs (3 to 6 atoms): 107 to 454 s each on 16 vCPUs (AMD EPYC, Intel Xeon).", "r²SCAN+rVV10 single point and bands in VASP (6 atoms): 116 s on 16 vCPUs (AMD EPYC).", "r²SCAN+rVV10 single points in VASP (6 atoms): 464 s on 8 vCPUs (AMD EPYC).", "rev-vdW-DF2 relaxation in VASP, 9 runs (3 to 6 atoms): 21 to 303 s each on 8 vCPUs (AMD EPYC).", "rev-vdW-DF2 single point and bands in VASP (6 atoms): 76 s on 8 vCPUs (AMD EPYC).", "rev-vdW-DF2 single point and bands with spin–orbit coupling in VASP (6 atoms): 367 s on 16 vCPUs (AMD EPYC).", "rev-vdW-DF2 single points in VASP (6 atoms): 191 s on 8 vCPUs (Intel Xeon).", "optB86b-vdW relaxation in VASP, 9 runs (3 to 6 atoms): 24 to 316 s each on 8 vCPUs (AMD EPYC, Intel Xeon).", "optB86b-vdW single point and bands in VASP (6 atoms): 62 s on 8 vCPUs (AMD EPYC).", "optB86b-vdW single points in VASP (6 atoms): 172 s on 8 vCPUs (AMD EPYC).", "LDA relaxation in VASP, 9 runs (3 to 6 atoms): 11 to 334 s each on 8 vCPUs (AMD EPYC, Intel Xeon).", "LDA single point and bands in VASP (6 atoms): 105 s on 8 vCPUs (AMD EPYC).", "LDA single points in VASP (6 atoms): 210 s on 8 vCPUs (AMD EPYC).", "HSE06-D3(BJ) single point in VASP, 3 runs (6 atoms): 497 to 865 s each on 32 vCPUs (AMD EPYC).", "r²SCAN+rVV10 single points with spin in VASP (6 atoms): 441 s on 8 vCPUs (AMD EPYC).", "r²SCAN+rVV10 single points of the layers, together and alone, in VASP (6 atoms): 182 s on 8 vCPUs (AMD EPYC)."]}